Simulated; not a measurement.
{"series": "Exchange of X in SnX4 with H2O, in the gas", "what_changes": "the ligand X", "about": "These values are gathered from the members' own records, and the series may have further members that aren't given here. A pair of members is compared in the methods that have both. The methods disagree on it if two put it in opposite orders, each by more than any stated margin, and it's otherwise too close to tell if one is within that margin. Signs are counted likewise. A percentage is null where the mean size is within the margin. Agreement between methods doesn't show that they're right.", "quantities": [{"quantity": "the reaction's enthalpy at 298 K, in kJ/mol", "methods_and_checks": ["Single points, in Gaussian bases, on PBE0-D3(BJ) structures, with shared vibrational and spin–orbit terms. CCSD(T) is in a triple-zeta basis, with MP2's correction to quadruple zeta. A member may never have been made. The check that follows covers only the members that are marked as within it. On 30 measured exchange enthalpies (nearly all the mean, per ligand, of replacing all of a centre's halides, methyls or hydrides with HF or water), ωB97M-V is off by a mean of 5 kJ/mol (11%), and passes the marks that were set beforehand."], "members": [{"member": "SnMe4 (X = Me)", "ωB97M-V": -51.6, "PBE0-D3(BJ)": -47.4, "r²SCAN-D4": -59.3, "ωB97M(2)": -53.6, "CCSD(T)": -49.8}, {"member": "SnEt4 (X = Et)", "ωB97M-V": -53.8, "PBE0-D3(BJ)": -50.0, "r²SCAN-D4": -62.3, "ωB97M(2)": -55.6, "CCSD(T)": -50.7}, {"member": "SnF4 (X = F)", "ωB97M-V": 16.7, "PBE0-D3(BJ)": 14.9, "r²SCAN-D4": 19.0, "ωB97M(2)": 15.5, "CCSD(T)": 11.9}, {"member": "SnCl4 (X = Cl)", "ωB97M-V": 54.8, "PBE0-D3(BJ)": 58.7, "r²SCAN-D4": 52.4, "ωB97M(2)": 52.4, "CCSD(T)": 53.2}, {"member": "SnBr4 (X = Br)", "ωB97M-V": 70.9, "PBE0-D3(BJ)": 77.9, "r²SCAN-D4": 68.5, "ωB97M(2)": 71.2, "CCSD(T)": 71.1}, {"member": "SnI4 (X = I)", "ωB97M-V": 82.0, "PBE0-D3(BJ)": 92.3, "r²SCAN-D4": 78.5, "ωB97M(2)": 84.3, "CCSD(T)": 84.5}, {"member": "Sn(NMe2)4 (X = NMe2, dimethylamido)", "ωB97M-V": -23.6, "PBE0-D3(BJ)": -23.0, "r²SCAN-D4": -29.4, "ωB97M(2)": -24.0, "CCSD(T)": -19.2}, {"member": "Sn(NEtMe)4 (X = NEtMe, ethylmethylamido)", "ωB97M-V": -30.2, "PBE0-D3(BJ)": -29.9, "r²SCAN-D4": -38.0, "ωB97M(2)": -31.5}, {"member": "Sn(NEt2)4 (X = NEt2, diethylamido)", "ωB97M-V": -31.6, "PBE0-D3(BJ)": -32.1, "r²SCAN-D4": -42.3, "ωB97M(2)": -34.4}, {"member": "Sn(OMe)4 (X = OMe, methoxo)", "ωB97M-V": -2.1, "PBE0-D3(BJ)": -2.3, "r²SCAN-D4": -2.0, "ωB97M(2)": -1.1, "CCSD(T)": 0.6}, {"member": "Sn(OEt)4 (X = OEt, ethoxo)", "ωB97M-V": 5.8, "PBE0-D3(BJ)": 4.9, "r²SCAN-D4": 5.7, "ωB97M(2)": 6.2, "CCSD(T)": 8.3}, {"member": "Sn(OiPr)4 (X = OiPr, isopropoxo)", "ωB97M-V": 8.8, "PBE0-D3(BJ)": 6.8, "r²SCAN-D4": 6.2, "ωB97M(2)": 8.4}, {"member": "Sn(OtBu)4 (X = OtBu, tert-butoxo)", "ωB97M-V": 12.5, "PBE0-D3(BJ)": 9.6, "r²SCAN-D4": 8.6, "ωB97M(2)": 12.2}], "agreement": {"margin": 4.0, "all methods": {"on_each_member's_sign": {"agree": 12, "disagree": 0, "too_close_to_tell": 1}, "on_each_pair's_order": {"agree": 71, "disagree": 0, "too_close_to_tell": 7}}, "PBE0-D3(BJ) against ωB97M-V": {"on_each_member's_sign": {"agree": 12, "disagree": 0, "too_close_to_tell": 1}, "on_each_pair's_order": {"agree": 74, "disagree": 0, "too_close_to_tell": 4}, "mean_difference": 1.68, "mean_absolute_difference_as_percent_of_the_mean_size": 8.6, "mean_absolute_difference_in_changes_between_members_as_percent_of_their_mean_size": 8.6}, "r²SCAN-D4 against ωB97M-V": {"on_each_member's_sign": {"agree": 12, "disagree": 0, "too_close_to_tell": 1}, "on_each_pair's_order": {"agree": 73, "disagree": 0, "too_close_to_tell": 5}, "mean_difference": -4.08, "mean_absolute_difference_as_percent_of_the_mean_size": 13.0, "mean_absolute_difference_in_changes_between_members_as_percent_of_their_mean_size": 8.8}, "ωB97M(2) against ωB97M-V": {"on_each_member's_sign": {"agree": 12, "disagree": 0, "too_close_to_tell": 1}, "on_each_pair's_order": {"agree": 73, "disagree": 0, "too_close_to_tell": 5}, "mean_difference": -0.662, "mean_absolute_difference_as_percent_of_the_mean_size": 3.7, "mean_absolute_difference_in_changes_between_members_as_percent_of_their_mean_size": 3.3}, "CCSD(T) against ωB97M-V": {"on_each_member's_sign": {"agree": 8, "disagree": 0, "too_close_to_tell": 1}, "on_each_pair's_order": {"agree": 34, "disagree": 0, "too_close_to_tell": 2}, "mean_difference": 1.2, "mean_absolute_difference_as_percent_of_the_mean_size": 6.5, "mean_absolute_difference_in_changes_between_members_as_percent_of_their_mean_size": 5.2}}}, {"quantity": "the saddle point's enthalpy over the separate reactants at 298 K, in kJ/mol", "methods_and_checks": ["Single points, in Gaussian bases, on PBE0-D3(BJ) structures, with shared vibrational and spin–orbit terms. CCSD(T) is in a triple-zeta basis, with MP2's correction to quadruple zeta. A member may never have been made. The check that follows covers only the members that are marked as within it. A check on 9 measured activation energies (of β-hydride elimination from alkyls of B, Al and Ga, and of the decay of SiH4, Si2H6 and GeH4) missed its marks, as only 5 gave a saddle in PBE0. With ωB97M-V added for such saddles, 9 of the same cases give one, and ωB97M-V is off by a mean of 10 kJ/mol (6.3%), and most on Si2H6, whose saddle lies under its products. Its changes between like molecules are 83% off, and too few are clear for a verdict. Any complex of the two reactants isn't calculated here. Where a Lewis acid meets a base such as NH3 or H2O, the barrier from their complex can be higher by 100 kJ/mol or more."], "members": [{"member": "SnMe4 (X = Me)", "ωB97M-V": 140.1, "PBE0-D3(BJ)": 132.5, "r²SCAN-D4": 117.8, "ωB97M(2)": 145.2, "CCSD(T)": 148.3}, {"member": "SnEt4 (X = Et)", "ωB97M-V": 137.0, "PBE0-D3(BJ)": 129.0, "r²SCAN-D4": 113.6, "ωB97M(2)": 141.8, "CCSD(T)": 145.0}, {"member": "SnF4 (X = F)", "note": "The saddle lies below the separate reactants, which first bind to each other. In enthalpy the saddle lies below the separate products, so parting those takes more than this barrier.", "ωB97M-V": -5.1, "PBE0-D3(BJ)": -8.0, "r²SCAN-D4": -18.1, "ωB97M(2)": -1.4, "CCSD(T)": -1.0}, {"member": "SnCl4 (X = Cl)", "ωB97M-V": 61.1, "PBE0-D3(BJ)": 55.9, "r²SCAN-D4": 45.0, "ωB97M(2)": 63.5, "CCSD(T)": 66.7}, {"member": "SnBr4 (X = Br)", "ωB97M-V": 76.7, "PBE0-D3(BJ)": 72.3, "r²SCAN-D4": 61.5, "ωB97M(2)": 79.2, "CCSD(T)": 80.3}, {"member": "SnI4 (X = I)", "ωB97M-V": 88.0, "PBE0-D3(BJ)": 84.5, "r²SCAN-D4": 73.5, "ωB97M(2)": 90.7, "CCSD(T)": 92.1}, {"member": "Sn(NMe2)4 (X = NMe2, dimethylamido)", "note": "The saddle lies below the separate reactants, which first bind to each other.", "ωB97M-V": -3.8, "PBE0-D3(BJ)": -9.9, "r²SCAN-D4": -20.3, "ωB97M(2)": -2.0, "CCSD(T)": 0.7}, {"member": "Sn(NEtMe)4 (X = NEtMe, ethylmethylamido)", "note": "The saddle lies below the separate reactants, which first bind to each other.", "ωB97M-V": -1.4, "PBE0-D3(BJ)": -8.1, "r²SCAN-D4": -18.5, "ωB97M(2)": -0.8}, {"member": "Sn(NEt2)4 (X = NEt2, diethylamido)", "ωB97M-V": 4.4, "PBE0-D3(BJ)": -1.3, "r²SCAN-D4": -13.2, "ωB97M(2)": 5.1}, {"member": "Sn(OMe)4 (X = OMe, methoxo)", "note": "The saddle lies below the separate reactants, which first bind to each other. In enthalpy the saddle lies below the separate products, so parting those takes more than this barrier.", "ωB97M-V": -16.4, "PBE0-D3(BJ)": -19.9, "r²SCAN-D4": -31.2, "ωB97M(2)": -13.5, "CCSD(T)": -11.8}, {"member": "Sn(OEt)4 (X = OEt, ethoxo)", "note": "The saddle lies below the separate reactants, which first bind to each other. In enthalpy the saddle lies below the separate products, so parting those takes more than this barrier.", "ωB97M-V": -13.4, "PBE0-D3(BJ)": -16.4, "r²SCAN-D4": -26.8, "ωB97M(2)": -10.3, "CCSD(T)": -8.8}, {"member": "Sn(OiPr)4 (X = OiPr, isopropoxo)", "note": "The saddle lies below the separate reactants, which first bind to each other. In enthalpy the saddle lies below the separate products, so parting those takes more than this barrier.", "ωB97M-V": -6.2, "PBE0-D3(BJ)": -10.1, "r²SCAN-D4": -21.7, "ωB97M(2)": -7.0}, {"member": "Sn(OtBu)4 (X = OtBu, tert-butoxo)", "note": "In enthalpy the saddle lies below the separate products, so parting those takes more than this barrier.", "ωB97M-V": 9.2, "PBE0-D3(BJ)": 4.8, "r²SCAN-D4": -4.5, "ωB97M(2)": 13.1}], "agreement": {"margin": 4.0, "all methods": {"on_each_member's_sign": {"agree": 8, "disagree": 2, "too_close_to_tell": 3}, "on_each_pair's_order": {"agree": 69, "disagree": 0, "too_close_to_tell": 9}}, "PBE0-D3(BJ) against ωB97M-V": {"on_each_member's_sign": {"agree": 10, "disagree": 0, "too_close_to_tell": 3}, "on_each_pair's_order": {"agree": 70, "disagree": 0, "too_close_to_tell": 8}, "mean_difference": -4.99, "mean_absolute_difference_as_percent_of_the_mean_size": 11.5, "mean_absolute_difference_in_changes_between_members_as_percent_of_their_mean_size": 3.2}, "r²SCAN-D4 against ωB97M-V": {"on_each_member's_sign": {"agree": 9, "disagree": 2, "too_close_to_tell": 2}, "on_each_pair's_order": {"agree": 70, "disagree": 0, "too_close_to_tell": 8}, "mean_difference": -16.4, "mean_absolute_difference_as_percent_of_the_mean_size": 37.9, "mean_absolute_difference_in_changes_between_members_as_percent_of_their_mean_size": 5.5}, "ωB97M(2) against ωB97M-V": {"on_each_member's_sign": {"agree": 10, "disagree": 0, "too_close_to_tell": 3}, "on_each_pair's_order": {"agree": 70, "disagree": 0, "too_close_to_tell": 8}, "mean_difference": 2.57, "mean_absolute_difference_as_percent_of_the_mean_size": 6.2, "mean_absolute_difference_in_changes_between_members_as_percent_of_their_mean_size": 3.1}, "CCSD(T) against ωB97M-V": {"on_each_member's_sign": {"agree": 7, "disagree": 0, "too_close_to_tell": 2}, "on_each_pair's_order": {"agree": 33, "disagree": 0, "too_close_to_tell": 3}, "mean_difference": 5.26, "mean_absolute_difference_as_percent_of_the_mean_size": 8.7, "mean_absolute_difference_in_changes_between_members_as_percent_of_their_mean_size": 2.5}}}]}